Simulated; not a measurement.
{"formula": "CsK2CuF6", "space_group": "P2_1/c", "property": "Bader charges", "method": {"name": "r²SCAN, with Bader's analysis of the density", "program": "our DFT code", "known_error": "In our tests on over 100 crystals, our DFT code's and VASP's mean charges of an element differed by 0.01 e in the median, and by about 0.3 e at most, in perchlorates, where our DFT code's match a calculation with all the electrons."}, "notes": ["A Bader charge is not an oxidation state: in a salt it's usually smaller, and in an alloy it also counts how the atoms share the space.", "Our own script averages the atoms' charges, and gives any maximum of the density on a bond between two like atoms of a non-metal or metalloid to those atoms.", "The remaining notes are on the crystal's structure and ground state.", "r²SCAN can choose the wrong magnetic order, or give one to a crystal that really has none."], "caution": "The crystal's structure or ground state is in some doubt; see the notes after the results.", "structure": {"cell": {"a": 6.165, "b": 6.739, "c": 10.456, "beta": 124.89}, "sites": [["Cs", "2a", 0, 0, 0], ["K", "4e", 0.2211, 0.0216, 0.7283], ["Cu", "2d", 0.5, 0, 0.5], ["F", "4e", 0.2295, 0.1519, 0.486], ["F", "4e", 0.2403, 0.6959, 0.87], ["F", "4e", 0.4437, 0.1318, 0.3224]], "relaxed_in": "r²SCAN", "starting_structure": "a calculated one from the Alexandria database"}, "values": {"mean_charges_e": {"Cs": 0.93, "K": 0.9, "Cu": 1.75, "F": -0.74}, "mean_basin_volumes_Å3": {"Cs": 35.3, "K": 19.5, "Cu": 7.1, "F": 15.8}}, "ground_state": {"method": "r²SCAN", "program": "our DFT code", "energy_above_hull_meV_per_atom": 48, "magnetic_order": "antiferromagnetic"}, "notes_on_the_results": {"notes": ["The remaining notes are on the crystal's structure and ground state.", "Without a U, the gap in r²SCAN of a compound with moments on an open d shell can be several times too narrow."]}, "run_times": {"this_property": ["Our DFT code, r²SCAN single point with Bader charges (40 atoms, 54 k-points, spin-polarised): 64 s on 16 vCPUs (Intel Xeon)."]}}